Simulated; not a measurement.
{"formula": "CaSiN2", "space_group": "I-42d", "property": "second-order optical susceptibility", "method": {"name": "r²SCAN perturbation theory to third order, for the electrons at low frequency with the ions held", "program": "The DFT code, with our own scripts for the figures over directions", "known_error": "In our tests on 17 crystals with gaps over 1.5 eV in r²SCAN, a main entry was typically 15% from the one measured with infrared light and at worst 3 times it, in NaNO₂, and small entries were far rougher."}, "notes": ["The response has local fields but no excitons, and keeps r²SCAN's own gap, which is about 4.6 eV on its k-mesh, though a mesh can miss the band edges.", "d is half of χ⁽²⁾, in Voigt's notation with x, y and z along a, b and c. Symmetry, and Kleinman's at low frequency, gives the entries that aren't listed, and all change sign in the inverted crystal.", "A powder's d is Kurtz and Perry's root mean square over orientations, which ignores phase matching. The largest d is a size, without its sign.", "Miller's ratio is the powder's d over the cube of the mean linear susceptibility.", "The remaining notes are on the crystal's structure and ground state.", "The gap in r²SCAN is typically 20 to 30% too narrow, by our tests."], "values": {"powder_d_pm_per_V": 4.57, "largest_d_with_pump_and_harmonic_polarised_alike_pm_per_V": 6.25, "light_polarised_for_that_d": "at θ = 55° from z and φ = 45° from x", "d_pm_per_V": {"d14": 5.41}, "refractive_indices_for_light_polarised": {"across c": 2.165, "along c": 2.134}, "miller_ratio_pm_per_V": 0.095}, "structure": {"cell": {"a": 5.23, "c": 7.008}, "sites": [["Ca", "4a", 0, 0, 0], ["Si", "4b", 0, 0, 0.5], ["N", "8d", 0.3534, 0.25, 0.125]], "relaxed_in": "r²SCAN", "starting_structure": "a calculated one from the Open Quantum Materials Database"}, "ground_state": {"method": "r²SCAN", "program": "dft", "energy_above_hull_meV_per_atom": 17, "magnetic_order": "none"}, "notes_on_the_results": {"notes": ["The remaining notes are on the crystal's structure and ground state.", "The crystal lies 17 meV per atom above another structure of this formula, one from our own calculations in space group P2_12_12_1."]}, "run_times": {"this_property": ["r²SCAN DFPT Raman tensors and χ⁽²⁾ with their ground state (8 atoms, 3×3×3 k-mesh, 4×4×4 k-mesh for the density and further k-points of its own for the field's response): 13 s on 16 vCPUs (AMD EPYC)."]}}